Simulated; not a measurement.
{"formula": "Sr2CoTaO6", "space_group": "Fm-3m", "property": "point defect", "of": {"defect": "Ta on Co's site"}, "method": {"name": "r²SCAN supercell at one k-point, searched from several starting structures in PBEsol, relaxed in VASP, given its energies by single points in our DFT code, corrected for its size, and set against HSE06's band edges", "program": "VASP 6.6.1 for the supercells' structures, with our DFT code for their energies, our DFT code for the band edges and the permittivity, and pydefect 0.10.1 for the correction", "known_error": "This sort of defect wasn't checked systematically, but donors' levels deeper than 0.1 eV were 0.4 eV from measured ones on average, and anion vacancies' 0.6 eV; formation energies were 0.5 eV off for Schottky and Frenkel pairs, nearly all in halides, and a like calculation of neutral oxygen vacancies was 0.8 eV off. All those tests but the oxygen vacancies' had VASP's energies for the supercells, and not our DFT code's. The cells weren't relaxed again in our DFT code, which would usually change the energies only slightly. A capture's relaxation and emission peak are more sensitive to that."}, "notes": ["Charges from +2 to 0 were calculated, in a supercell of 60 atoms whose images lie 9.5 Å apart. There, at one mean-value k-point, away from Γ, VASP relaxed nine defect structures with PBEsol, and then, with r²SCAN, the best at each charge that the defect held. A relaxation stops, often at its first step in the second functional, once it is predicted to gain under 4 meV more in the first or 8 meV in the second, and that gain is counted. One that runs out of steps may have up to 50 meV left. The size correction (after Kumagai and Oba) uses a static permittivity of 21.", "Where Ta has a partly filled d or f shell, its levels are less sure, since r²SCAN misplaces such a shell.", "The remaining notes are on the crystal's structure and ground state.", "The gap in r²SCAN is typically 20 to 30% too narrow, by our tests."], "caution": "Some of these results are doubtful; see the notes after them.", "structure": {"cell": {"a": 7.765}, "sites": [["Sr", "8c", 0.25, 0.25, 0.25], ["Co", "4a", 0, 0, 0], ["Ta", "4b", 0.5, 0.5, 0.5], ["O", "24e", 0.2461, 0, 0]], "relaxed_in": "r²SCAN", "starting_structure": "a calculated one from the Open Quantum Materials Database"}, "values": {"host_band_gap_eV": 3.98, "stable_charges": [2, 1, 0], "further_charges_may_be_stable": true, "transition_levels": [{"charges": "+2/+1", "above_valence_band_eV": 3.47, "below_conduction_band_eV": 0.51, "kind": "electron localised at the defect"}, {"charges": "+1/0", "above_valence_band_eV": null, "below_conduction_band_eV": null}], "formation_energy_with_fermi_level_at_valence_band_top_eV": {"+2": -4.88, "+1": -1.42, "0": null}, "formation_energy_with_fermi_level_in_mid_gap_eV": -0.9, "growth_for_these_energies": {"favours_the_defect": "most", "chemical_potentials_from_elements_at_0_K_eV": {"Ta": -6.08, "Co": 0.0}, "in_equilibrium_with": ["elemental Co", "solid Sr₅Ta₄O₁₅ from the Materials Project"]}, "opposite_growth": {"chemical_potentials_from_elements_at_0_K_eV": {"Ta": -9.6, "Co": -1.89}, "in_equilibrium_with": ["O₂ gas at 1000 K and 1 bar", "solid SrCo₃O₆ (structure by analogy)", "solid Sr₅Co₄O₁₂ from the Materials Project"], "adds_to_formation_energy_eV": 1.63}, "unpaired_electrons": {"+2": 0, "+1": 1}, "capture_of_a_carrier": {"charge_before": 1, "captures": "hole", "zero_phonon_line_eV": 3.47, "relaxation_energy_eV": 0.65, "mean_phonon_energy_meV": 90, "huang_rhys_factor": 7.2, "classical_barrier_to_nonradiative_capture_eV": 3.08, "emission_peak_if_radiative_eV": 2.82, "emission_width_at_300_K_eV": 0.59}}, "ground_state": {"method": "r²SCAN", "program": "our DFT code", "energy_above_hull_meV_per_atom": 0, "magnetic_order": "none"}, "notes_on_the_results": {"notes": ["Aligned by the mean electrostatic potential, HSE06's valence-band top lies 1.56 eV below r²SCAN's, and its conduction-band bottom 0.79 eV above r²SCAN's, whose gap is 1.62 eV with the supercell's settings. These values leave out spin–orbit coupling, which narrows the ground state's gap by 0.03 eV. Unless it is said below, a deep level stays put while those edges move, so its depth changes by that edge's shift.", "The formation energies and levels are from single points in our DFT code with r²SCAN, at the same k-point, on the structures that VASP relaxed: the perfect cell's and the defect's at a charge of +2, and also as the trapped electron distorts it. The elements' energies are our DFT code's too, as the chemical potentials are. The structures, the spins, the orbitals that decide which states count, the band masses and the relaxation that follows a capture are VASP's. So are r²SCAN's own gap and band edges above, and the energy by which the perfect crystal traps a carrier, which therefore compares only roughly with the energies here.", "At the level (+2/+1) the electron is localised on a single Co (one with 6 O neighbours). Its energy is taken from the orbital that it fills, in the distorted cell with that orbital empty, since r²SCAN would spread it out, and moves with the conduction-band bottom from r²SCAN to HSE06. It isn't known whether the defect can turn negative.", "At a charge of +2, it has 6 O at 1.95 Å, where Co had 6 O at 1.91 Å. At a charge of +1 the defect has the localised electron. 68% of its orbital is on one Co. The Co's 6 bonds to O, of 1.92 Å, lengthen by between 0.02 and 0.11 Å.", "At a charge of +1 the defect can capture a hole from the valence-band top, which frees 3.47 eV. The atoms then move, by 1.4 amu^½ Å in mass-weighted distance, and give 0.65 eV to phonons, so the emission peaks at 2.82 eV. Of that relaxation, 0.23 eV is the correction for the cell's size, mostly for the ions' polarisation beyond it. The motion and its forces are only those within the cell. By the forces that set off that motion, the phonons' mean energy is 90 meV, and so the Huang–Rhys factor is 7.2. That makes the band 0.57 eV wide at half its height in the cold, and 0.59 eV at 300 K. The two states' parabolas cross 3.1 eV up, which is the classical barrier to capture without light. Any error in HSE06's gap passes into these energies. Stiff modes rule the phonons' mean energy, so the Huang–Rhys factor is a lower bound. This isn't the light of a transition within Ta's own d or f shells, which wasn't calculated. The hole is taken from its band's edge, though by this method it first traps itself in this crystal, by 0.30 eV, which would lower the zero-phonon line by as much. In our tests in GaN, this method's emission peaks were 0.15 to 0.9 eV too low.", "At a charge of 0 no state was found that holds the electron tightly, but it may well trap itself on Co, so that charge's energy and levels aren't settled. Whether the perfect crystal traps an electron as deeply isn't known.", "These numbers aren't settled, and are only for information. With the Fermi level at the valence-band top, the formation energy came out at 2.53 eV or less at a charge of 0. A bound isn't a run's energy, but that of the next charge with a weakly bound carrier added.", "O₂ is taken as no richer than at 1000 K and 1 bar, and all else is at 0 K. With the Fermi level less than 2.44 eV above the valence-band top its energy is below zero, so it would form until it had pushed the Fermi level back.", "Each charge's spin was chosen at a k-point that splits degenerate levels, and in PBEsol unless another came close there, so a higher one may be the true one. Only the nearest neighbours are listed, so longer bonds may be left out. The host's Co may turn high-spin beside a defect, which wasn't sought, so lower states may have been missed. HSE06 may make the gap of a non-magnetic compound of Co far too wide, as it does pyrite's by over 1 eV, so levels may lie nearer one edge or both than is given. The edges' error also passes into the formation energies of charged states, and of those with a shallow or localised carrier."]}, "run_times": {"this_property": ["Our DFT code, r²SCAN single point (10 atoms, 5×5×5 k-mesh): 5 s on 4 vCPUs (AMD EPYC).", "Our DFT code, HSE06 single point with band energies (10 atoms, 5×5×5 k-mesh, bands at 1 k-point): 11 s on 16 vCPUs (AMD EPYC).", "Our DFT code, r²SCAN single point with band energies (10 atoms, 6×6×6 k-mesh, bands at 4 k-points): 6 s on 4 vCPUs (AMD EPYC).", "Our DFT code, r²SCAN DFPT Γ-point phonons, permittivity and Born charges with their ground state (10 atoms, 5×5×5 k-mesh, further k-points of its own for the field's response): 27 s on 16 vCPUs (AMD EPYC).", "pydefect, finite-size charge corrections, 13 runs: 3 to 4 s each on 4 vCPUs (AMD EPYC), summing to 43 s.", "Our DFT code, r²SCAN single point, 3 runs (60 atoms, 1 k-point): from 21 s to 32 s (charged cell) on 4 vCPUs (Intel Xeon), summing to 79 s.", "Our DFT code, r²SCAN single point with band energies (10 atoms, 6×6×6 k-mesh, bands at 16 k-points): 8 s on 4 vCPUs (Intel Xeon).", "Its runs, timed or not, include those on the perfect crystal, and any on an element, but not those behind its hull of competing phases."]}}